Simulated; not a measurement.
{"formula": "Ca2NiRh", "space_group": "R3m", "property": "relaxed structure and formation energy", "method": {"name": "r²SCAN+rVV10", "program": "dft", "known_error": "On layered crystals in our tests, it missed measured formation enthalpies by 0.08 eV per atom and volumes by 1.9% on average. Its competing phases and elements may have used any of our builds. Put on one zero, their energies agreed within 0.13 meV per atom in nine of ten, but about one magnetic run in fifty ended in another state."}, "notes": ["A learned potential took the relaxation's first steps, and DFT finished it. No distortion of lower symmetry was looked for, except any that an order of spins or orbitals brings, so the crystal may be unstable against one.", "The hull is built from a list of measured and predicted phases of these elements, in the same method. Most of those were relaxed by a learned potential and then loosely by DFT, which in a few left the potential's cell as it was.", "In our tests the cohesive energies of 22 transition metals missed by 0.4 eV per atom on average, and a compound carries its elements' errors in proportion.", "The states at the Fermi level are averaged over about 0.1 eV.", "A label such as Ca1 counts that element's sites, in the structure's order.", "The formation energy is relative to fcc Ca, ferromagnetic fcc Ni and fcc Rh.", "Our list of phases has no other structure of this formula, so none was compared."], "caution": "Some of these results are doubtful; see the notes after them.", "structure": {"cell": {"a": 4.085, "c": 21.912}, "sites": [["Ca", "3a", 0, 0, 0], ["Ca", "3a", 0, 0, 0.1657], ["Ni", "3a", 0, 0, 0.4159], ["Rh", "3a", 0, 0, 0.7498]], "relaxed_in": "r²SCAN+rVV10", "before_relaxation": {"source": "a calculated one from the Alexandria database", "space_group": "R3m", "cell": {"a": 4.166, "c": 21.677}, "sites": [["Ca", "3a", 0, 0, 0], ["Ca", "3a", 0, 0, 0.1648], ["Ni", "3a", 0, 0, 0.4154], ["Rh", "3a", 0, 0, 0.7494]]}}, "values": {"formation_energy_eV_per_atom": -0.196, "energy_above_hull_meV_per_atom": 85, "cohesive_energy_eV_per_atom": 3.99, "band_gap_eV": 0.0, "states_at_fermi_level_per_eV_per_atom": 0.95, "unenhanced_sommerfeld_coefficient_mJ_per_K2_per_mol_of_atoms": 2.24, "density_g_per_cm3": 3.8, "volume_Å3_per_atom": 26.39, "magnetic_order": "ferromagnetic", "kind_of_order_is_decided_in_this_method": false, "net_moment_μB_per_formula_unit": 0.28, "dimensions_of_bonding": 2, "is_polar": true, "nearest_neighbours_Å": {"Ni–Rh": 2.36, "Ca–Ni": 2.97, "Ca–Rh": 2.97}, "neighbours": {"Ca1": "3 Ni at 2.97 Å and 3 Rh at 2.98 Å", "Ca2": "3 Rh at 2.97 Å and 3 Ni at 2.98 Å", "Ni": "3 Rh at 2.36 Å and 6 Ca (3 at 2.97 and 3 at 2.98 Å)", "Rh": "3 Ni at 2.36 Å and 6 Ca (3 at 2.97 and 3 at 2.98 Å)"}, "shortest_distances_of_other_pairs_Å": {"Ca–Ca": 3.63}, "lowest_mixture_of_other_formulas": [{"formula": "Ca5Rh2", "space_group": "C2/c", "share_of_atoms": 0.438, "formation_energy_eV_per_atom": -0.304, "structure_is_from": "Alexandria"}, {"formula": "Ca2Ni3Rh", "space_group": "R-3m", "share_of_atoms": 0.375, "formation_energy_eV_per_atom": -0.23, "structure_is_from": "Alexandria"}, {"formula": "CaNiRh", "space_group": "P4_122", "share_of_atoms": 0.188, "formation_energy_eV_per_atom": -0.328, "structure_is_from": "our own calculations"}], "energy_above_that_mixture_meV_per_atom": 85}, "notes_on_the_results": {"notes": ["Another state ties with parallel spins, which are shown by convention.", "The strongest bonds, judged by their lengths, form layers, and the shortest contact between those is Ca–Ca at 4.36 Å.", "The magnetic order is undecided, since the lowest states are too close to rank with confidence. DFT often gives a metal weak moments that the real one lacks, so this one's may not be real."]}, "run_times": {"relaxation_and_ground_state": ["The learned potential PET-OMat, first guess at the structure, which DFT may not use (4 atoms): 9 s on 4 vCPUs (AMD EPYC).", "r²SCAN+rVV10 single point, 5 runs: from 8 s (4 atoms, 500 k-points, light settings) to 21 s (4 atoms, 500 k-points, spin-polarised, light settings) on 4 vCPUs (AMD EPYC), summing to 73 s.", "r²SCAN+rVV10 single point, 2 runs (8 atoms, spin-polarised, light settings): 13 s (256 k-points) and 17 s (250 k-points) on 16 vCPUs (AMD EPYC).", "r²SCAN+rVV10 relaxation, 3 runs (spin-polarised): from 23 s (4 atoms, 392 k-points, 7 steps) to 62 s (8 atoms, 1,024 k-points, 5 steps) on 16 vCPUs (AMD EPYC), summing to 2.2 min.", "r²SCAN+rVV10 single point with band energies (4 atoms, 2,048 k-points, bands at 213 k-points, spin-polarised): 28 s on 16 vCPUs (AMD EPYC).", "Together these used 56 vCPU-minutes."]}}